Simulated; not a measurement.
{"formula": "Zr2Ti5Co2Ni", "space_group": "P4/mbm", "property": "Bader charges", "method": {"name": "r²SCAN, with Bader's analysis of the density", "program": "our DFT code", "known_error": "In our tests on over 100 crystals, our DFT code's and VASP's mean charges of an element differed by 0.01 e in the median, and by about 0.3 e at most, in perchlorates, where our DFT code's match a calculation with all the electrons."}, "notes": ["Sites are numbered by element in the order of the structure's list, and are given only where an element's atoms differ by 0.05 e or more.", "A Bader charge is not an oxidation state: in a salt it's usually smaller, and in an alloy it also counts how the atoms share the space.", "Our own script averages the atoms' charges, and gives any maximum of the density on a bond between two like atoms of a non-metal or metalloid to those atoms.", "Electrons between the atoms, as in an electride, count as an atom's unless the density has a maximum there.", "The remaining notes are on the crystal's structure and ground state.", "r²SCAN puts the magnetic metals Cr, Fe and Co too low in energy beside many of their compounds, so one that has been made can seem unstable, most of all where that element is among its competing phases."], "caution": "The crystal's structure or ground state is in some doubt; see the notes after the results.", "structure": {"cell": {"a": 10.338, "c": 3.018}, "sites": [["Zr", "4g", 0.1777, 0.6777, 0], ["Ti", "2c", 0, 0.5, 0.5], ["Ti", "8j", 0.0563, 0.1995, 0.5], ["Co", "4g", 0.3696, 0.8696, 0], ["Ni", "2a", 0, 0, 0]], "relaxed_in": "r²SCAN", "starting_structure": "a calculated one from the Alexandria database"}, "values": {"mean_charges_e": {"Zr": 0.61, "Ti": 0.95, "Co": -2.06, "Ni": -1.83}, "charges_of_unlike_sites_e": {"Ti1": 1.0, "Ti2": 0.93}, "mean_basin_volumes_Å3": {"Zr": 18.8, "Ti": 12.5, "Co": 20.0, "Ni": 21.1}}, "ground_state": {"method": "r²SCAN", "program": "our DFT code", "energy_above_hull_meV_per_atom": 55, "magnetic_order": "ferrimagnetic", "kind_of_order_is_decided_in_this_method": false}, "notes_on_the_results": {"notes": ["The remaining notes are on the crystal's structure and ground state.", "The magnetic order is undecided, since the lowest states are too close to rank with confidence. DFT often gives a metal weak moments that the real one lacks, so this one's may not be real."]}, "run_times": {"this_property": ["Our DFT code, r²SCAN single point with Bader charges (20 atoms, 288 k-points, spin-polarised): 3.6 min on 16 vCPUs (Intel Xeon)."]}}